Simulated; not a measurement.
{"formula": "Co2PdP", "space_group": "Cmcm", "property": "Bader charges", "method": {"name": "r²SCAN, with Bader's analysis of the density", "program": "our DFT code", "known_error": "In our tests on over 100 crystals, our DFT code's and VASP's mean charges of an element differed by 0.01 e in the median, and by about 0.3 e at most, in perchlorates, where our DFT code's match a calculation with all the electrons."}, "notes": ["A Bader charge is not an oxidation state: in a salt it's usually smaller, and in an alloy it also counts how the atoms share the space.", "Our own script averages the atoms' charges, and gives any maximum of the density on a bond between two like atoms of a non-metal or metalloid to those atoms.", "Electrons between the atoms, as in an electride, count as an atom's unless the density has a maximum there.", "The remaining notes are on the crystal's structure and ground state.", "r²SCAN puts the magnetic metals Cr, Fe and Co too low in energy beside many of their compounds, so one that has been made can seem unstable, most of all where that element is among its competing phases.", "r²SCAN can give a metal moments that are too large, or that the real one lacks, and can choose the wrong order."], "structure": {"cell": {"a": 3.552, "b": 8.455, "c": 6.317}, "sites": [["Co", "8f", 0, 0.145, 0.0546], ["Pd", "4c", 0, 0.444, 0.25], ["P", "4c", 0, 0.7237, 0.25]], "relaxed_in": "r²SCAN", "starting_structure": "a guess, made by putting other elements into another crystal's structure, and relaxing or resizing it with learned potentials"}, "values": {"mean_charges_e": {"Co": 0.25, "Pd": -0.15, "P": -0.36}, "mean_basin_volumes_Å3": {"Co": 10.1, "Pd": 15.1, "P": 12.1}}, "ground_state": {"method": "r²SCAN", "program": "our DFT code", "energy_above_hull_meV_per_atom": 104, "magnetic_order": "ferromagnetic"}, "run_times": {"this_property": ["Our DFT code, r²SCAN single point with Bader charges (8 atoms, 1,152 k-points, spin-polarised): 43 s on 16 vCPUs (AMD EPYC)."]}}